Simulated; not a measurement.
{"formula": "SrB2Se4", "space_group": "Cc", "property": "spin–orbit splittings at the band edges", "method": {"name": "r²SCAN with spin–orbit coupling", "program": "dft", "known_error": "In our tests on 11 semiconductors with no atom heavier than tellurium, r²SCAN's split-off energies were typically 5% under the measured ones (in Carrier and Wei, arXiv:cond-mat/0403409), while its gaps are usually too narrow, and its spin splittings have had only one test against measurement (Sakano et al., arXiv:1205.3005)."}, "notes": ["The bands, and so the gap, were made self-consistent with spin–orbit coupling, with no atom moved.", "Coordinates of k are in the reciprocal axes of the conventional cell.", "The remaining notes are on the crystal's structure and ground state.", "The gap in r²SCAN is typically 20 to 30% too narrow, by our tests."], "caution": "The crystal's structure or ground state is in some doubt; see the notes after the results.", "values": {"r²SCAN_gap_without_the_coupling_eV": 2.51, "r²SCAN_gap_with_the_coupling_eV": 2.5, "valence_top_at": "near k = (0.01, 0.93, 0)", "conduction_bottom_at": "near k = (0.43, 0.01, −0.45)", "valence_spin_splitting_meV": 8, "valence_spin_splitting_coefficient_α_eV_Å": 0.15, "conduction_spin_splitting_meV": 10}, "structure": {"cell": {"a": 6.882, "b": 16.039, "c": 6.402, "beta": 110.77}, "sites": [["Sr", "4a", 0, 0.1579, 0], ["B", "4a", 0.0813, 0.4809, 0.8848], ["B", "4a", 0.3051, 0.1376, 0.5591], ["Se", "4a", 0.0969, 0.2232, 0.4978], ["Se", "4a", 0.2732, 0.4929, 0.7064], ["Se", "4a", 0.3168, 0.0556, 0.7849], ["Se", "4a", 0.4714, 0.1403, 0.3676]], "relaxed_in": "r²SCAN", "starting_structure": "a calculated one from the Open Quantum Materials Database"}, "ground_state": {"method": "r²SCAN", "program": "dft", "energy_above_hull_meV_per_atom": 35, "magnetic_order": "none"}, "notes_on_the_results": {"notes": ["Without the coupling, neither edge is a threefold level that lies clear of the other bands, so no split-off energy is given.", "Spins at the valence edge: the band's two branches lie 8.5 meV apart. The edge lies 0.030 Å⁻¹ from the zone-boundary point k = (0, 1, 0), where time reversal makes them meet, and 1.2 meV higher than the band there. Near that point they part by 2αk, with a linear coefficient α of 0.15 eV Å along [0 1 0], 0.09 along [1 0 0], and next to nothing at right angles to both. The spins circle round the point at right angles to k, in Rashba's pattern. Their component along any one axis makes up at most 72% of their squared length, with each direction of k weighted by its splitting squared. Rashba's pattern makes up 94% of the spins' squared length, with the same weights.", "Spins at the conduction edge: the band's two branches lie 9.8 meV apart. The edge is a valley away from the k-points at which time reversal makes them meet, so it has no linear coefficient. Of such points the band comes nearest to the edge at the zone-boundary point k = (0.5, 0.5, −0.5), 66 meV higher, near which its branches part by 2αk, with α of 0.06 eV Å roughly along [1 −1 3], under 0.05 roughly along [1 1 2], and next to nothing at right angles to both.", "The remaining notes are on the crystal's structure and ground state.", "Another structure of this formula, one from our own calculations in space group Cccm, lies 26 meV per atom below the crystal."]}, "run_times": {"this_property": ["r²SCAN+SOC single point with band energies (14 atoms, 32 k-points, with a search for the band edges over many further k-points): 64 s on 16 vCPUs (AMD EPYC)."]}}